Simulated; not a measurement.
{"material": "amorphous Si₂₅Ge₁₈Sb₈Se₄₉", "family": "infrared chalcogenide glasses", "design": {"base": "Se", "second": "Si", "second_percent": 25, "third": "Sb", "third_percent": 8, "fourth": "Ge", "fourth_percent": 18}, "nominal_atomic_percent": {"Ge": 18.0, "Sb": 8.0, "Se": 49.0, "Si": 25.0}, "method": "One cell of this glass, which learned potentials quenched from the melt and DFT then relaxed. One cell's values scatter about the glass's. The melts were cooled under a load, which was chosen to bring six trial glasses near their measured densities. So fast a quench leaves more disorder than a real glass has, and the composition may really crystallise or unmix. VASP then calculated the cells in r²SCAN+rVV10 at one k-point, without spin. A cell counts as relaxed if no force is over 0.15 eV/Å. A learned potential proposes how the ions follow a strain or a field, and directions in which it slides are pinned. That can leave one cell's modulus a fifth too high. The moduli are Voigt's averages, an upper bound. Neighbours are counted within 0.4 Å of the sum of their covalent radii but not across four-membered rings, and their means are over the atoms. The mean bond length averages each kind of bond's median. The formation energy is from the elements' crystals and molecules, whose runs had their own cutoff and k-meshes, with no correction. The electrons' responses are plain r²SCAN's. The spectrum is of independent electrons on a finer mesh, with the empty bands raised by HSE06's shift. Tauc's line is fitted where α is 100,000 to 400,000 per cm. The index is at 1550 nm, from that spectrum alone. The index leaves out the defects' absorption, below the Tauc gap or under 0.25 eV in r²SCAN. A nearly gapless cell's index can be a fifth from the others'.", "check_against_measurements": {"summary": "Against measurements on chalcogenide films and glasses, this method's mean error, and its root-mean-square error in a change, were: density 3% low and 4% (32 cases, and 1 with no value); Young's modulus 14% low and 20% (32 cases); index 7% high and 11% (18 cases); dielectric constant κ 4% high and 24% (8 cases, and 2 with no value); Tauc gap 22% low and 29% (27 cases). Over amorphous materials of all sorts, they were 1% high and 2% for 50 bond lengths, and 1% high and 13% for 53 coordination numbers. Between like materials the Tauc gap did no better than predicting no change. There were too few cases to judge dielectric constant κ. No formation energy or thermal conductivity was compared.", "properties": {"density": {"bar": "met", "least_change_taken_as_resolved": "10%"}, "Young's modulus": {"bar": "missed, with an error in a change of 20%, against a bar of 13% and 44% for predicting no change", "least_change_taken_as_resolved": "22%"}, "refractive index": {"bar": "missed, with an error in a change of 11%, against a bar of 3.5% and 22% for predicting no change", "least_change_taken_as_resolved": "13%"}, "mean bond length": {"bar": "missed, with an error in a change of 2.7% among films, against a bar of 2% and 22% for predicting no change", "least_change_taken_as_resolved": "4%"}, "mean coordination number": {"bar": "missed, with an error in a change of 13% (15% among films), against a bar of 10% and 69% for predicting no change", "least_change_taken_as_resolved": "17%"}}, "failed": {"Tauc gap, between like materials": "an error in a change of 29%, against a bar of 9% and 24% for predicting no change"}}, "atoms_in_the_cell": {"Ge": 18, "Sb": 8, "Se": 49, "Si": 25}, "density_g_per_cm3": 4.037, "youngs_modulus_gpa": 27.514, "mean_coordination": 2.94, "mean_bond_length_angstrom": 2.408, "formation_energy_ev_per_atom": -0.189, "static_dielectric_constant": 11.98, "refractive_index": 2.882, "tauc_gap_ev": 1.312, "bulk_modulus_gpa": 20.347, "shear_modulus_gpa": 10.793, "electronic_dielectric_constant": 7.939, "hse06_gap_between_levels_at_gamma_ev": 0.666, "failures": [], "structure_from_the_learned_potential": {"cubic_cell_side_angstrom": 14.086, "positions_angstrom": {"Ge": [[12.98, 9.895, 7.425], [2.374, 5.011, 4.078], [2.708, 4.145, 6.427], [1.259, 2.031, 12.983], [9.575, 9.055, 2.728], [9.107, 12.566, 4.705], [10.539, 10.511, 4.452], [5.266, 13.908, 4.222], [11.878, 7.229, 4.521], [2.051, 1.868, 6.726], [1.792, 3.723, 0.698], [5.204, 8.415, 10.852], [1.143, 5.123, 8.026], [7.917, 9.065, 6.092], [13.971, 5.033, 1.566], [7.723, 8.848, 11.488], [11.882, 1.072, 11.283], [0.556, 10.053, 5.668]], "Sb": [[2.649, 14.012, 5.008], [13.109, 10.991, 3.596], [12.737, 4.337, 7.623], [6.167, 11.515, 4.975], [7.293, 1.346, 5.117], [13.505, 1.71, 6.638], [5.272, 3.669, 1.202], [8.634, 5.251, 5.856]], "Se": [[6.897, 13.295, 10.266], [11.052, 3.371, 11.202], [6.78, 9.345, 8.3], [3.836, 10.451, 4.369], [5.111, 2.21, 8.852], [1.338, 4.67, 10.382], [9.451, 4.913, 0.165], [7.192, 7.354, 13.404], [0.77, 7.613, 5.533], [11.612, 2.059, 0.783], [9.792, 7.511, 7.23], [5.247, 13.885, 1.76], [9.336, 11.435, 7.867], [7.823, 0.974, 13.373], [13.323, 13.14, 0.288], [4.212, 8.75, 13.391], [2.608, 7.923, 2.347], [6.049, 3.714, 5.354], [9.811, 6.768, 3.203], [11.277, 13.651, 5.312], [5.746, 12.729, 7.229], [2.092, 11.156, 1.264], [7.192, 3.938, 11.412], [5.669, 6.054, 2.125], [13.784, 1.121, 9.77], [13.089, 5.07, 13.411], [3.586, 9.854, 9.825], [2.854, 13.272, 9.234], [0.447, 8.119, 13.403], [10.113, 0.599, 8.639], [10.462, 3.731, 4.663], [8.934, 3.837, 8.084], [7.829, 2.291, 2.66], [12.956, 8.455, 2.573], [12.905, 12.101, 8.436], [9.966, 12.279, 11.629], [2.765, 0.231, 13.382], [6.756, 11.406, 13.416], [1.49, 11.189, 11.916], [9.088, 12.955, 1.956], [3.38, 5.16, 13.548], [3.178, 2.905, 2.616], [6.171, 7.493, 5.249], [9.179, 6.682, 10.537], [13.665, 1.904, 3.929], [4.341, 6.226, 10.388], [13.744, 8.445, 9.14], [7.21, 9.609, 2.422], [10.172, 9.839, 0.477]], "Si": [[2.043, 9.739, 13.571], [7.743, 5.116, 9.508], [1.427, 2.412, 10.552], [7.375, 0.393, 1.457], [2.909, 1.452, 8.922], [0.595, 7.328, 1.452], [3.984, 6.932, 0.815], [5.41, 7.784, 7.361], [11.232, 3.761, 13.404], [11.051, 12.951, 7.455], [12.37, 4.953, 5.141], [9.044, 12.916, 9.612], [8.279, 10.96, 0.965], [4.887, 3.963, 7.382], [1.264, 7.484, 7.801], [3.457, 12.673, 7.102], [5.703, 5.834, 8.579], [8.292, 5.644, 12.434], [1.344, 12.593, 13.723], [2.828, 10.521, 6.403], [0.013, 4.126, 3.813], [13.106, 1.112, 13.397], [11.206, 8.916, 6.101], [7.91, 13.034, 12.286], [3.279, 8.718, 7.854]]}}, "structure_relaxed_by_dft": {"cubic_cell_side_angstrom": 14.127, "positions_angstrom": {"Ge": [[13.038, 9.882, 7.422], [2.472, 5.092, 3.946], [2.774, 4.175, 6.333], [1.283, 2.1, 13.005], [9.506, 8.91, 2.724], [9.227, 12.519, 4.609], [10.518, 10.386, 4.42], [5.325, 14.045, 4.244], [11.919, 7.195, 4.515], [2.08, 1.91, 6.723], [1.884, 3.879, 0.534], [5.061, 8.49, 10.93], [1.235, 5.115, 8.006], [7.985, 9.061, 6.207], [14.036, 5.034, 1.445], [7.61, 8.815, 11.534], [11.822, 0.994, 11.395], [0.547, 10.06, 5.65]], "Sb": [[2.686, 14.119, 4.974], [13.109, 10.911, 3.546], [12.856, 4.389, 7.652], [6.16, 11.611, 4.989], [7.351, 1.341, 5.31], [13.554, 1.743, 6.648], [5.605, 3.698, 1.55], [8.713, 5.24, 5.939]], "Se": [[7.104, 13.627, 10.361], [10.816, 3.273, 11.35], [6.811, 9.328, 8.379], [3.859, 10.51, 4.35], [5.105, 2.21, 8.855], [1.344, 4.658, 10.371], [9.217, 4.803, 0.25], [7.03, 7.361, 13.471], [0.816, 7.637, 5.5], [11.735, 2.234, 0.891], [9.885, 7.525, 7.334], [5.48, 14.061, 1.818], [9.28, 11.514, 7.816], [8.097, 0.933, 13.539], [13.421, 13.361, 0.361], [4.121, 8.916, 13.38], [2.521, 7.987, 2.299], [6.13, 3.732, 5.313], [9.838, 6.643, 3.259], [11.542, 13.411, 5.226], [5.672, 12.63, 7.308], [2.129, 11.267, 1.241], [6.953, 3.966, 11.474], [5.537, 6.155, 2.186], [13.765, 1.162, 9.812], [12.818, 5.328, 13.495], [3.503, 9.939, 9.789], [2.779, 13.324, 9.207], [0.269, 8.374, 13.455], [10.3, 0.571, 8.536], [10.6, 3.69, 4.864], [8.894, 3.843, 8.194], [8.573, 1.844, 3.035], [12.889, 8.405, 2.535], [12.874, 12.008, 8.528], [10.028, 12.147, 11.553], [2.834, 0.351, 13.547], [6.834, 11.447, 13.408], [1.417, 11.395, 11.945], [9.284, 12.744, 1.911], [3.183, 5.455, 13.406], [3.183, 3.017, 2.44], [6.191, 7.572, 5.262], [9.103, 6.616, 10.697], [13.692, 1.961, 3.947], [4.204, 6.309, 10.304], [13.761, 8.355, 9.094], [7.167, 9.568, 2.399], [10.145, 9.592, 0.466]], "Si": [[1.967, 9.892, 13.556], [7.661, 5.111, 9.606], [1.411, 2.387, 10.559], [7.689, 0.313, 1.601], [2.899, 1.472, 8.927], [0.567, 7.363, 1.364], [3.945, 6.987, 0.747], [5.427, 7.81, 7.379], [11.111, 3.816, 13.495], [11.111, 12.89, 7.398], [12.513, 4.97, 5.166], [9.158, 13.001, 9.593], [8.308, 10.837, 0.918], [4.938, 3.972, 7.365], [1.309, 7.478, 7.772], [3.394, 12.716, 7.088], [5.674, 5.862, 8.594], [8.103, 5.603, 12.563], [1.369, 12.773, 13.8], [2.813, 10.551, 6.374], [0.076, 4.178, 3.76], [13.144, 1.272, 13.429], [11.246, 8.871, 6.107], [8.086, 13.081, 12.354], [3.29, 8.754, 7.842]]}}, "run_times": ["melt and quench on a learned NEP in LAMMPS, and an anneal on PET-MAD-S 1.6, 6 runs (100 atoms): 1,028 to 1,376 s each on 4 vCPUs (AMD EPYC).", "r²SCAN+rVV10 relaxation in VASP, 6 runs (100 atoms): 371 to 1,507 s each on 16 vCPUs (AMD EPYC).", "r²SCAN response to a field in VASP, 4 runs (100 atoms): 1,660 to 2,665 s each on 16 vCPUs (AMD EPYC).", "r²SCAN+rVV10 force constants in VASP, 4 runs (100 atoms): 418 to 1,001 s each on 16 vCPUs (AMD EPYC, Intel Xeon).", "r²SCAN+rVV10 elastic constants in VASP, 6 runs (100 atoms): 742 to 3,528 s each on 16 vCPUs (AMD EPYC, Intel Xeon).", "HSE06 levels in VASP, 4 runs (100 atoms): 114 to 172 s each on 16 vCPUs (AMD EPYC, Intel Xeon).", "r²SCAN optical spectrum in VASP, 4 runs (100 atoms): 503 to 1,012 s each on 16 vCPUs (AMD EPYC)."]}